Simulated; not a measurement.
{"formula": "BaLaS2F", "space_group": "P4/nmm", "property": "electric field gradients and quadrupole couplings", "method": {"name": "r²SCAN+rVV10", "program": "dft", "known_error": "In our tests on 74 crystals, 83 quadrupole couplings of various elements lay typically 10% from the measured ones, and within 25% four times in five, though small ones can be far off."}, "notes": ["The gradients are for atoms at rest. Vzz is the tensor's principal value of largest size. A coupling is the size of eQVzz/h, for the isotope's tabulated quadrupole moment Q (Stone, IAEA, INDC(NDS)-0833, 2021). A site's number counts its element's sites in the structure's order."], "caution": "The crystal's structure or ground state is in some doubt; see the notes after the results.", "values": {"sites": {"Ba": {"Vzz_1e21_V_per_m2": 4.04, "asymmetry": 0.0, "isotope": "137Ba", "quadrupole_coupling_size_MHz": 23.0, "highest_NQR_line_MHz": 11.5}, "La": {"Vzz_1e21_V_per_m2": -13.1, "asymmetry": 0.0, "Vzz_axis": "along c (towards a neighbouring S)", "isotope": "139La", "quadrupole_coupling_size_MHz": 65.1, "highest_NQR_line_MHz": 14.0}, "S1": {"Vzz_1e21_V_per_m2": -2.3, "asymmetry": 0.0, "isotope": "33S", "quadrupole_coupling_size_MHz": 3.86, "highest_NQR_line_MHz": 1.93}, "S2": {"Vzz_1e21_V_per_m2": -3.6, "asymmetry": 0.0, "isotope": "33S", "quadrupole_coupling_size_MHz": 6.04, "highest_NQR_line_MHz": 3.02}, "F": {"Vzz_1e21_V_per_m2": 0.81, "asymmetry": 0.0}}}, "structure": {"origin_choice": 2, "cell": {"a": 4.214, "c": 14.497}, "sites": [["Ba", "2c", 0.25, 0.25, 0.1072], ["La", "2c", 0.25, 0.25, 0.6208], ["S", "2c", 0.25, 0.25, 0.4071], ["S", "2c", 0.25, 0.25, 0.7996], ["F", "2a", 0.75, 0.25, 0]], "relaxed_in": "r²SCAN+rVV10", "starting_structure": "a calculated one from the Alexandria database"}, "ground_state": {"method": "r²SCAN+rVV10", "program": "dft", "energy_above_hull_meV_per_atom": 115, "magnetic_order": "none"}, "notes_on_the_results": {"notes": ["The remaining notes are on the crystal's structure and ground state.", "At its size, the gap in r²SCAN+rVV10 is typically 20 to 40% too narrow, by our tests, and can be under half the real one."]}, "run_times": {"this_property": ["r²SCAN+rVV10 single point with electric field gradients (10 atoms, 243 k-points): 13 s on 4 vCPUs (AMD EPYC)."]}}